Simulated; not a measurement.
{"formula": "Ba4BiAsBr2", "space_group": "P2/m", "property": "band gap", "method": {"name": "HSE06, without phonons or spin–orbit coupling, but for the values that name the coupling", "program": "dft", "known_error": "In our tests on 56 compounds of Tl, Pb or Bi, HSE06 without spin–orbit coupling missed the measured gap by 0.5 eV on average, and was usually too wide."}, "notes": ["The change that spin–orbit coupling makes to the gap is from HSE06 made self-consistent with it.", "In our tests on 16 gaps under 4 eV, HSE06 with the coupling was 0.2 eV narrower than measured on average, and it can be 1 eV narrower in an ionic crystal.", "The remaining notes are on the crystal's structure and ground state.", "The ground state's two gaps alone don't show whether spin–orbit coupling has inverted the bands."], "structure": {"cell": {"a": 8.231, "b": 4.901, "c": 8.514, "beta": 110.2}, "sites": [["Ba", "2m", 0.2268, 0, 0.7321], ["Ba", "2n", 0.2318, 0.5, 0.2563], ["Bi", "1a", 0, 0, 0], ["As", "1f", 0, 0.5, 0.5], ["Br", "1e", 0.5, 0.5, 0], ["Br", "1g", 0.5, 0, 0.5]], "relaxed_in": "r²SCAN+rVV10", "starting_structure": "a calculated one from the Alexandria database"}, "values": {"band_gap_eV": 1.26, "gap_type": "direct", "valence_top_at": "Γ", "conduction_bottom_at": "Γ", "least_direct_gap_eV": 1.26, "band_gap_with_spin_orbit_eV": 0.93, "least_direct_gap_with_spin_orbit_eV": 0.93}, "ground_state": {"method": "r²SCAN+rVV10", "program": "dft", "energy_above_hull_meV_per_atom": 38, "band_gap_eV": 0.92, "band_gap_with_spin_orbit_eV": 0.63, "magnetic_order": "none"}, "run_times": {"this_property": ["HSE06 single point with band energies, 3 runs (8 atoms, bands at 8 k-points): from 14 s (12 k-points) to 37 s (54 k-points) on 16 vCPUs (Intel Xeon), summing to 68 s.", "HSE06+SOC single point with band energies (8 atoms, 30 k-points, bands at 1 k-point): 2.1 min on 16 vCPUs (Intel Xeon).", "Together these used 52 vCPU-minutes."]}}